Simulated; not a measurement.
{"formula": "Ag5Au2Te4", "space_group": "C2/m", "property": "orbital make-up of the electronic states", "method": {"name": "r²SCAN+rVV10, with Löwdin's projections of the states", "program": "our DFT code", "known_error": "In our tests on 61 crystals, our DFT code and VASP agreed within 0.05 eV on a centre and 1 point on a share nine times in ten, but another choice of orbitals often changes a share by 10 to 60% of itself, and typically moves a centre by 0.1 eV, or by 0.3 for an early metal's d and 0.7 for a metal's p."}, "notes": ["Our DFT code projects the states on free atoms' orbitals, made orthogonal by Löwdin's method, and our own script averages over energy, so counts and shares are approximate.", "A shell's centre is the mean energy of the middle 80% of its filled states, over all its element's atoms, and its marks are the means around their 10% and 90% points. Its count includes its share of the bonds, so a formally empty shell has one too.", "Energies are from the Fermi level, and states are counted down to −12 eV, or −17 for Te 5s and Te 5p. A shell may have gaps between its marks, so its centre is a mean and needn't be a level. Weight in a distant band can pull a mark far out, and the centre too.", "Densities of states are of both spins, and are converged to about 5%, except beside narrow peaks and in dips. Those at the Fermi level are averaged over about 0.1 eV, so beside a steep edge they take in its tail.", "The rest of the states lies in shells that aren't named, such as most elements' outer s, or in no orbital, as between the atoms. Most metals' empty p shells aren't projected on, so their neighbours' counts and shares take in part of that weight.", "These states are calculated without spin–orbit coupling, which would split Au 5d and Te 5p."], "structure": {"cell": {"a": 16.215, "b": 4.341, "c": 8.99, "beta": 116.16}, "sites": [["Ag", "2a", 0, 0, 0], ["Ag", "4i", 0.3117, 0, 0.0678], ["Ag", "4i", 0.3974, 0, 0.4217], ["Au", "4i", 0.0694, 0, 0.7581], ["Te", "4i", 0.2306, 0, 0.7252], ["Te", "4i", 0.463, 0, 0.759]], "relaxed_in": "r²SCAN+rVV10", "starting_structure": "a calculated one from the Alexandria database"}, "values": {"filled_shells": {"Ag 4d": {"electrons_per_atom": 9.9, "centre_eV": -4.24, "lower_mark_eV": -5.5, "upper_mark_eV": -2.9}, "Au 5d": {"electrons_per_atom": 9.7, "centre_eV": -4.45, "lower_mark_eV": -5.9, "upper_mark_eV": -2.7}, "Te 5s": {"electrons_per_atom": 1.9, "centre_eV": -11.35, "lower_mark_eV": -12.1, "upper_mark_eV": -6.2}, "Te 5p": {"electrons_per_atom": 4.5, "centre_eV": -2.82, "lower_mark_eV": -5.8, "upper_mark_eV": -0.5}}, "states_at_the_fermi_level_per_eV_per_atom": 0.27, "mean_states_per_eV_per_atom_in_ranges_from_the_fermi_level": {"−1.5 to 0 eV": 0.57, "−0.3 to 0 eV": 0.38, "0 to 0.3 eV": 0.18, "0 to 1.5 eV": 0.086}, "shares_at_the_fermi_level_percent": {"Te 5p": 74, "Ag 4d": 11, "Au 5d": 9, "Te 5s": 1, "the rest": 6}, "states_at_the_fermi_level_per_eV_per_atom_of_its_element": {"Ag 4d": 0.065, "Au 5d": 0.13, "Te 5s": 0.005, "Te 5p": 0.54}}, "ground_state": {"method": "r²SCAN+rVV10", "program": "our DFT code", "energy_above_hull_meV_per_atom": 83, "magnetic_order": "none"}, "notes_on_the_results": {"notes": ["Within 1.5 eV of the Fermi level the density of states, per eV and atom and averaged over about 0.1 eV, is highest (0.70) at −1.30 eV. It stays above half of that from −2.58 to −0.12 eV, which reaches beyond those 1.5 eV. Within 1.5 eV of the Fermi level it is lowest (0.016) at +0.95 eV."]}, "run_times": {"this_property": ["Our DFT code, r²SCAN+rVV10 single point with density of states (11 atoms, 405 k-points, 2,048-point k-mesh for the density of states): 3.3 min on 16 vCPUs (Intel Xeon)."]}}